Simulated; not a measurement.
{"formula": "KBiF6", "space_group": "Ia-3", "property": "relaxed structure and formation energy", "method": {"name": "r²SCAN", "program": "dft", "known_error": "On oxides and halides in our tests, it missed measured formation enthalpies by 0.07 eV per atom and volumes by 1% on average. Its competing phases and elements may have used one too. Put on one zero, their energies agreed within 0.13 meV per atom in nine of ten, but about one magnetic run in fifty ended in another state."}, "notes": ["A learned potential took the relaxation's first steps, and DFT finished it. No distortion of lower symmetry was looked for, except any that an order of spins or orbitals brings, so the crystal may be unstable against one.", "The values with spin–orbit coupling rest on a further run, with no atom moved. All the others leave it out. In our tests on four compounds of Pb, formation energies lay 0.12 eV per atom below measured enthalpies on average without the coupling, and 0.03 below with it.", "The hull is built from a list of measured and predicted phases of these elements, in the same method. Most of those were relaxed by a learned potential and then loosely by DFT, which in a few left the potential's cell as it was.", "Without spin–orbit coupling, which lowers free atoms of Tl, Pb, Bi and Po, the cohesive energy is too high.", "The formation energy is relative to bcc K, rhombohedral Bi and F₂ molecules.", "The gap of a halide in r²SCAN is typically 25 to 35% too narrow, by our tests."], "values": {"formation_energy_eV_per_atom": -2.385, "energy_above_hull_meV_per_atom": 0, "cohesive_energy_eV_per_atom": 3.44, "band_gap_eV": 3.93, "gap_is_direct": false, "least_direct_gap_eV": 4.01, "density_g_per_cm3": 4.38, "volume_Å3_per_atom": 17.17, "magnetic_order": "none", "formation_energy_with_spin_orbit_eV_per_atom": -2.319, "band_gap_with_spin_orbit_eV": 3.96, "least_direct_gap_with_spin_orbit_eV": 4.05, "dimensions_of_bonding": 3, "is_polar": false, "nearest_neighbours_Å": {"Bi–F": 2.0, "K–F": 2.66}, "neighbours": {"K": "6 F at 2.66 Å", "Bi": "6 F at 2.00 Å [BiF₆ octahedron]", "F": "1 Bi at 2.00 Å and 1 K at 2.66 Å"}, "lowest_mixture_of_other_formulas": [{"formula": "K2BiF7", "space_group": "P2_1/c", "share_of_atoms": 0.625, "formation_energy_eV_per_atom": -2.562, "structure_is_by_analogy": true}, {"formula": "BiF5", "space_group": "I4/m", "share_of_atoms": 0.375, "formation_energy_eV_per_atom": -1.941, "structure_is_from": "the Materials Project"}], "energy_above_that_mixture_meV_per_atom": -55}, "measured": ["Measured: volume 17.27 Å³/atom (diffraction)."], "structure": {"cell": {"a": 10.32}, "sites": [["K", "8a", 0, 0, 0], ["Bi", "8b", 0.25, 0.25, 0.25], ["F", "48e", 0.1014, 0.14, 0.3093]], "relaxed_in": "r²SCAN", "before_relaxation": {"source": "a calculated one from the Materials Project", "space_group": "Ia-3", "cell": {"a": 10.292}, "sites": [["K", "8a", 0, 0, 0], ["Bi", "8b", 0.25, 0.25, 0.25], ["F", "48e", 0.1, 0.1381, 0.3096]]}}, "notes_on_the_results": {"notes": ["Another structure of this formula, one built by analogy with a form of RbBiF₆, in space group R-3, lies 2 meV per atom below the crystal, which counts as a tie, and its volume is about 10% smaller.", "The relaxed crystal is itself among the listed phases, one from the Materials Project, and the Materials Project or the COD lists a sample in its space group.", "No moments survive from a start with parallel spins.", "The band gap is indirect, from H to Γ. The least direct gap lies at Γ."]}, "run_times": {"relaxation_and_ground_state": ["The learned potential PET-MAD, first guess at the structure, which DFT may not use (32 atoms): 12 s on 4 vCPUs (Intel Xeon).", "r²SCAN single point, 2 runs (32 atoms, 3×3×3 k-mesh): 10 s and 18 s (spin-polarised) on 4 vCPUs (AMD EPYC).", "r²SCAN single point (32 atoms, 5×5×5 k-mesh): 9 s on 16 vCPUs (AMD EPYC).", "r²SCAN relaxation (32 atoms, 3×3×3 k-mesh, 5 steps): 10 s on 16 vCPUs (AMD EPYC).", "r²SCAN single point with band energies, 3 runs (32 atoms, 3×3×3 k-mesh): from 11 s (bands at 14 k-points) to 13 s (bands at 25 k-points) on 16 vCPUs (AMD EPYC), summing to 36 s.", "r²SCAN+SOC single point with band energies (32 atoms, 3×3×3 k-mesh, bands at 9 k-points): 21 s on 16 vCPUs (AMD EPYC).", "Together these used 23 vCPU-minutes."]}}